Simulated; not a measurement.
{"step": "Ta(NH3)F5* → TaF5* + NH3*", "face": "ε-TaN(10-11)", "about": "Part of a network of reactions for the thermal atomic layer deposition of TaN on itself. The slab was cut from the crystal at rev-vdW-DF2's lattice (a = 5.210, c = 2.913 Å), and is 9.2 Å thick, with its lowest 58% of atoms held and N outermost. In rev-vdW-DF2 it had the lowest surface energy of 12 endings with the film's own formula, of 4 low-index faces that aren't polar, each in its smallest cell. In rev-vdW-DF2's tests of this slab with Cl, CO and an adatom, a finer k-mesh than the energies' moved an energy of adsorption by up to 0.02 eV (0.7%), a wider cell (where the site was the same) by 0.006 eV (0.3%), and more held layers by 0.03 eV (1.1%), where the percentages are of those energies' mean size. Vibrations are taken on a rigid slab, so by the reduced mass the stretch of a bond to one of its N, other than H's, can be a quarter or more too low. The film is taken to be this form of the crystal, though it may grow in another, or be amorphous.", "method": "Plane-wave PAW DFT in our DFT code. rev-vdW-DF2 made the structures and vibrations, from starts that learned potentials proposed, and r²SCAN+rVV10, optB88-vdW and RPBE are single points on those structures. optB88-vdW is close kin to rev-vdW-DF2, so their agreement shows little, and RPBE has no dispersion, so it binds large fragments too weakly. A star marks what is adsorbed. Each fragment is alone in its cell on a clean face, where a film that grows is crowded and rough. Energies are electronic, with no zero-point energy unless they say so. The slab is Ta48N48, with its lowest 56 atoms held, in a cell of 1.12 nm² by 25 Å, with a dipole correction. Its k-mesh is 2×2 shifted for structures and 3×3 shifted for energies, which are extrapolated from a Gaussian smearing of 0.2 eV. Each energy had a search for lower electronic states. rev-vdW-DF2's also tested for a magnet, and the other methods have spin only where it found one. Wavenumbers are with the slab held still, so by the reduced mass the stretch of a bond to one of its atoms is too low, by up to about half where that atom is much the lighter. Reactants and products are each at their lowest found, and apart, from runs that aren't among those timed here. For a metal complex that any cycle doses, a whole silane, H2, O2, O3 and N2O, that is only among the forms in which it lands from the gas. Atoms count as bonded within 1.22 times the sum of their covalent radii plus 0.1 Å, and hollows of different stacking aren't told apart.", "search": "The learned potential PET-MAD began 36 scans and 80 guesses with the bonds half made, and refined the lowest, which it also tried at 24 other places. Another learned potential climbed from 32 copies of the lowest tops. A second search began from a low pose of Ta(NH3)F5* that DFT had relaxed, and DFT also tried pulling that apart. DFT tried 3 of the lowest paths, and a lower one may exist. Moves between sites and conformers are taken to be faster than the step. One calculator jumped between all these structures, which is the likely cause of any warning on its trajectory's energy.", "known_errors": ["Against 15 barriers of small molecules on Ru, Rh, Ir and NiAl, derived from measurements (three are those of functionals that match molecular beams, one of them RPBE), the mean absolute error was 0.41 eV (46% of the mean size) in rev-vdW-DF2, 0.50 (55%) in r²SCAN+rVV10, 0.35 (39%) in optB88-vdW and 0.16 (18%) in RPBE. On average rev-vdW-DF2 put the 7 from the gas 0.56 eV (77%) too low, the 5 splittings on the surface 0.29 eV (31%) too low and the 3 recombinations 0.28 eV (22%) too high. In rev-vdW-DF2, 29 differences between them of over 0.2 eV (0.87 on average) were 58% off, and 86% had the right sign. So rev-vdW-DF2 missed our pass mark (0.2 eV and 25%, with differences under 50% off and 85% right in sign). RPBE met it. Trends between faces are barely tested. No measured case had a halogen, a precursor or a large ligand, or was on Mo or a silicide.", "In all 26 whole reactions that were checked against tabulated enthalpies (of metal halides, carbonyls and RuO₄), all four methods put the way from the gaseous precursor to the film too far uphill, by a mean 1.6 to 1.9 eV a molecule (47% to 57% of the mean size). Their spread doesn't show this error, and how it's shared among the steps is unknown.", "A random 162 steps were searched again on PET-MAD alone, about three times as hard and from another seed. In rev-vdW-DF2 its top was over 0.1 eV lower (about 14% of a typical barrier) in 24, and that much higher in 11. Only 10 of the lower ones were converged saddles that lead to the products, and those were at most 0.5 eV lower.", "As a test of the program alone, VASP made r²SCAN+rVV10 single points on the same structures for 1099 steps of smaller fragments without spin. Its barriers differed from our DFT code's by a mean 0.004 eV (0.6% of their mean size), and by at most 0.03."], "outcome": "The top is a saddle that was converged on DFT's forces, with a negative curvature along its mode. DFT relaxations from its two sides gave the structures before and after it. Those could stop at 0.05 eV/Å, so either may be a shelf and no true minimum.", "top_above_the_reactants_eV": {"rev-vdW-DF2": 0.87, "r²SCAN+rVV10": 0.95, "optB88-vdW": 0.86, "RPBE": 0.6, "range": "0.35 eV, 43% of their mean size (0.09 eV without RPBE)"}, "reaction_energy_eV": {"rev-vdW-DF2": -0.51, "r²SCAN+rVV10": -0.53, "optB88-vdW": -0.49, "RPBE": -0.54, "range": "0.05 eV, 10% of their mean size (0.04 eV without RPBE)", "signs": "agree"}, "rates": {"about": "By transition-state theory, at kT/h over the highest in free energy of the top and the two sides, with no tunnelling, diffusion or count of equivalent paths. Where two fragments meet, a constant is per site, and is to be multiplied by both coverages. The adsorbate's atoms vibrate harmonically on a rigid slab, with imaginary modes and those under 50 cm⁻¹ raised to that, which understates the entropy of what is loosely bound.", "°C": [200, 300, 400], "forward": {"rev-vdW-DF2_zero_point_change_to_the_top_eV": -0.1, "rev-vdW-DF2_prefactor_over_the_top_at_300_°C_per_s": "1.9e+14", "log10_rate_constant_per_s": {"rev-vdW-DF2": [6.0, 7.5, 8.6], "r²SCAN+rVV10": [5.1, 6.8, 8.0], "optB88-vdW": [6.1, 7.6, 8.7], "RPBE": [8.8, 9.8, 10.6], "range": [3.7, 3.0, 2.6], "range_without_RPBE": [1.0, 0.8, 0.7]}}, "backward": {"rev-vdW-DF2_zero_point_change_to_the_top_eV": -0.08, "rev-vdW-DF2_prefactor_over_the_top_at_300_°C_per_s": "9.7e+13", "log10_rate_constant_per_s": {"rev-vdW-DF2": [0.0, 2.5, 4.3], "r²SCAN+rVV10": [-1.1, 1.6, 3.6], "optB88-vdW": [0.3, 2.8, 4.5], "RPBE": [2.5, 4.6, 6.1], "range": [3.6, 3.0, 2.5], "range_without_RPBE": [1.4, 1.2, 0.9]}}}, "in_rev-vdW-DF2": {"apart": {"Ta(NH3)F5*": "Ta to 1 N and 4 Ta; F to 1 Ta (×3)", "TaF5*": "Ta to 1 N and 4 Ta; F to 1 Ta (×3)", "NH3*": "N to 1 Ta"}, "along_the_path": {"before": {"eV_against_the_top_on_the_structures_mesh": -0.87, "parting_Ta1–N7_Å": 2.28, "bonded": "Ta to 1 N and 4 Ta; F to 1 Ta (×3)"}, "top": {"eV_against_the_top_on_the_structures_mesh": 0.0, "parting_Ta1–N7_Å": 3.57, "bonded": "Ta to 1 N and 4 Ta; F to 1 Ta (×3)"}, "after": {"eV_against_the_top_on_the_structures_mesh": -0.82, "parting_Ta1–N7_Å": 3.99, "bonded": "Ta to 1 N and 4 Ta; F to 1 Ta (×3); N to 1 Ta"}}, "at_the_top": {"bonds_to_the_slab_Å": {"Ta1–N(s)": [2.15], "Ta1–Ta(s)": [2.88, 3.08, 3.41, 3.48], "F2–Ta(s)": [2.05], "F4–Ta(s)": [2.1], "F6–Ta(s)": [2.08]}, "own_bonds_Å": {"Ta1–F2": 2.22, "Ta1–F3": 1.92, "Ta1–F4": 2.12, "Ta1–F5": 1.89, "Ta1–F6": 2.1}, "bader_charge_e": -0.94, "bader_charges_e": {"Ta1": 2.46, "F2": -0.71, "F3": -0.64, "F4": -0.72, "F5": -0.65, "F6": -0.7, "N7": -1.02}, "work_function_eV": {"clean": 4.28, "with_it": 4.94}, "d_band_centre_of_the_bonded_atoms_when_clean_eV": 0.9, "largest_move_of_a_slab_atom_Å": 0.17, "wavenumbers_cm-1": "112i 40 69 72 85 98 102 128 143 159 165 198 221 239 250 268 301 343 375 398 445 451 586 619 1060 1611 1617 3346 3457 3472", "structure_Å": "Ta1 0.00 0.00 1.46; F2 -0.60 2.14 1.49; F3 -0.49 0.00 3.31; F4 -2.10 0.24 1.25; F5 1.66 0.68 2.02; F6 -0.81 -1.94 1.52; N7 1.92 -2.66 2.87; H8 2.85 -2.82 3.26; H9 1.38 -2.17 3.59; H10 1.48 -3.58 2.76; Ta(s) 0.76 0.31 -1.31; Ta(s) -2.66 0.23 -0.78; Ta(s) -0.52 -2.31 -0.51; Ta(s) -0.42 2.81 -0.44; N(s) 1.16 -1.20 0.09"}}, "run_times": ["a search for a fragment's poses with the learned potential PET-MAD (106 atoms): 953 s on 16 vCPUs (Intel Xeon).", "a search for a step's saddles with the learned potential PET-MAD, 2 runs (106 atoms): 4,060 to 4,440 s each on 16 vCPUs (AMD EPYC).", "rev-vdW-DF2 search for a saddle and its ends in our DFT code, with the learned potential PET-MAD choosing the steps, 3 runs (106 atoms): 1,910 to 4,764 s each on 16 vCPUs (AMD EPYC, Intel Xeon).", "rev-vdW-DF2 relaxation of a slab in our DFT code (96 atoms): 72 s on 16 vCPUs (AMD EPYC).", "rev-vdW-DF2 single point on a slab in our DFT code, with a search for lower electronic states, 3 runs (96 to 106 atoms): 51 to 1,378 s each on 16 vCPUs (Intel Xeon).", "r²SCAN+rVV10 single point on a slab in our DFT code, with a search for lower electronic states, 2 runs (96 to 106 atoms): 281 to 514 s each on 16 vCPUs (AMD EPYC, Intel Xeon).", "optB88-vdW single point on a slab in our DFT code, with a search for lower electronic states, 2 runs (96 to 106 atoms): 78 to 127 s each on 16 vCPUs (AMD EPYC).", "RPBE single point on a slab in our DFT code, with a search for lower electronic states, 2 runs (96 to 106 atoms): 81 to 153 s each on 16 vCPUs (AMD EPYC, Intel Xeon).", "searches for saddles and their ends with a learned potential, and not DFT (106 atoms): 44 s on one shared H100.", "rev-vdW-DF2 force constants of an adsorbate by finite differences in our DFT code, 2 runs (106 atoms): 879 to 1,206 s each on 16 vCPUs (Intel Xeon)."]}